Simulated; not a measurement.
{"property": "core-level binding energies and their shifts (XPS)", "surface": "hydroxylated hexagonal La₂O₃(0001), with 10.0 OH per nm²", "species": "MoO2Cl2 (dichlorodioxomolybdenum), adsorbed whole. Its Mo is bonded to 2 O of the surface; 1 of its O is bonded to 1 La of the surface; 1 of its Cl is bonded to 1 La of the surface. It accepts 3 hydrogen bonds. Within the slab 1 O–H bond opened and 1 O–H bond formed.", "structure_from": "r²SCAN+rVV10 in our DFT code relaxed it, after a search with a learned potential. It's the lowest structure found in which the adsorbate stays whole, and its reactions, which may lead lower, weren't searched for. In that functional it lies at -3.17 eV from the clean slab and the free adsorbate.", "series": ["Core levels after adsorption of compounds of Mo on hydroxylated hexagonal La₂O₃(0001), with 10.0 OH per nm², changing the ligands", "Core levels after adsorption of MoO2Cl2 on hydroxylated crystalline oxides, changing the oxide", "Core levels after adsorption of MoO2Cl2 on hexagonal La₂O₃(0001), changing how the surface is ended"], "slab": "The slab was cut from the bulk crystal, with 2 layers of five planes, of which the lowest is held. Water was split on it, at places that were sought with the learned potential PET-MAD and ranked in r²SCAN+rVV10. Its top layer is an oxyhydroxide, with one OH in twelve buried. Its back is bare and relaxed. Here its cell has 62 O, 36 La, 12 H, Mo and 2 Cl in all, on 1.20 nm², which makes 0.83 of the added species per nm². The ending has many forms. This is the lowest that a search found in this cell, and an adsorbate may bring about a lower one. The clean face is metastable, as a rearranged form of a slab of 108 atoms lies about 0.2 eV lower in r²SCAN+rVV10.", "definition": "A binding energy is the energy that takes one electron out of that atom's core shell, with the other electrons relaxed and the nuclei held, as in the main line of an X-ray photoelectron spectrum (XPS). It counts from the clean face's vacuum level, with the substrate's own lines held where they are on the clean face, as spectra are aligned in practice. A measured spectrum counts from the sample's Fermi level, and so lies several eV lower, so it's the distances between the lines here, the substrate's included, that compare with one. A shift is this line less the other, so that a positive one is a higher binding energy. Its initial-state part is the change in the depth of the shell's Kohn–Sham level without a hole, and its final-state part is the rest, which is negative where the hole is better screened. Satellites, multiplets and vibrations are left out.", "method": "Plane-wave PAW DFT in VASP 6.6.1, in r²SCAN, HSE06 and PBEsol, all on that one structure, with a cutoff of 450 eV, real-space projectors, Gaussian smearing of 0.05 eV, the Γ point, and the Coulomb kernel cut off across the vacuum. The PAW files are O, La, H, Mo_sv and Cl_GW. Each energy is the difference of two self-consistent total energies, with and without the hole (ΔSCF). The hole is spherical and has no spin, and the rest of the core is frozen. The runs have no spin. The electron leaves the slab. Our own classical correction turns the thin slab, with a hole in every cell, into a thick solid with one hole. It treats the hole as a charge in a layered dielectric (after Komsa and Pasquarello, Phys. Rev. Lett. 110, 095505, 2013), whose permittivity is the slab's own answer to a field in r²SCAN. With a hole the bands' fillings are held, with few or no empty bands, so VASP's warnings of too few bands and of their order are expected. The energy is minimised until a step gains under 3 meV, or for at most 16 steps (twice, if those still gain over 30), in PBEsol from the ground state's orbitals, and then in each other functional from the last one's. That aims at the state which grows out of the ground state, though where the hole pulls an empty level down, electrons can drift into it. Charges are Bader's, from critic2, and count the hole's own. They're only a rough guide to a shift, since a hole makes its atom's basin swell, and the border between two atoms of one element moves easily. So a species' gain of Bader electrons overstates what the hole draws from the slab, most of all where its atom is bonded to the surface. A bond here is a distance within about 0.4 Å of the sum of two covalent radii.", "scale": "", "known_errors": "Our lab check was on OH, water and small molecules on oxides, half of them on TiO₂. r²SCAN missed 14 measured shifts between two lines of one element in one sample by 0.30 eV on average, or 11% of their mean size (HSE06 by 0.31 eV and PBEsol by 0.29 eV), and by 1.1 at most, and had the right sign in 14 of the 14 of 0.2 eV or more. It missed 4 distances between lines of unlike elements by 0.34 eV on average, or 0.16% (HSE06 by 0.26 eV and PBEsol by 0.53 eV), and by 0.5 at most. That met our own marks. It had no case like this one, with such a species on this sort of substrate, so these values' errors may be larger. A transition metal's own line in a compound is less sure: r²SCAN missed 6 measured shifts of Ti, Cr, Fe and Co between gases by 0.45 eV on average, or 18% (HSE06 by 0.30 eV). The scale of Mo is set in a metallic crystal, and carries over to other materials less well. On such scales r²SCAN's binding energies of gases were off from measurements by -0.1 to +0.1 eV for Sn, -1.2 to -0.3 eV for Ti, -1.1 to -0.3 eV for Cr, +0.3 to +0.4 eV for Fe and +0.2 to +0.9 eV for Co (at most 0.3%), and no other element was tested. A distance between such a line and another element's has that error too, and shifts between like compounds should be surer. On the molecules by which we chose the PAW files, r²SCAN's shifts differed on average from those of all-electron PySCF, whose whole core relaxes, by 0.17 eV for Mo (3%; 4 molecules; 0.04 eV in the final-state part alone), 0.09 eV for Cl (3%; 7 molecules; 0.03 eV in the final-state part alone) and 0.03 eV for O (2%; 8 molecules; 0.05 eV in the final-state part alone). In tests on a few insulators and semiconductors, a line moved by 0.03 eV on average and 0.16 at most with the holes twice as far apart, at the same coverage (21 holes, in PBEsol); by 0.03 eV on average and 0.10 at most with a thicker slab (9 holes, in PBEsol); by 0.01 eV on average and 0.08 at most with a finer k-mesh (15 holes, in PBEsol); by 0.03 eV on average and 0.13 at most with a cutoff of 600 eV and exact projectors (9 holes, in r²SCAN). Between our thin slabs of one compound, the distance of the substrate's own lines from each other varies by up to about 0.4 eV (0.7 in SrTiO₃). No shift of a surface species from a free molecule was checked against measurements, and such a one also has the error of the face's vacuum level. The lines are for this coverage, and include the field of the species in the other cells. In three PBEsol tests outside metals, a quarter of the coverage moved a line by 0.14 to 0.37 eV, or 14 to 27% of the species' change to the vacuum level. A line also depends on its structure: bonds 0.02 Å shorter moved one molecule's Hf 4f by 0.22 eV.", "doubts_on_the_structure": ["It counts as whole, but has 1 Mo–Cl bond stretched by over 18%, and so has gone part of the way to a reaction."], "not_calculated": "La's line, which charge transfer splits in two.", "substrate": {"about": "Its own lines are of a hole on one atom near the clean slab's middle, which is only 6 Å under its outermost atoms, moved by their initial-state shifts to the mean of that element's atoms there.", "doubt": "The energy of the hole in O was slow to settle, so such a line, and the shifts from it, are less sure.", "binding_energy_eV": {"O 1s": {"r²SCAN": 532.08, "HSE06": 532.0, "PBEsol": 532.34}}, "standard_deviation_of_those_atoms'_levels_in_r²SCAN_eV": {"O": 0.11}, "electronic_permittivity_in_the_slab's_middle_in_r²SCAN": 4.2, "change_of_the_vacuum_level_from_the_clean_face's_in_r²SCAN_eV": 1.65}, "lines": [{"line": "Mo 3d5/2", "atom": "Mo1", "which_is": "Mo in MoO2Cl2, bonded to 2 O and 2 Cl, and to 2 O of the surface", "atoms_like_it_with_itself": 1, "bond_lengths_ang": {"O": [1.71, 1.73], "Cl": [2.37, 2.68], "surface O": [1.86, 2.43]}, "height_over_the_clean_face's_outermost_heavy_atom_ang": 0.9, "rerun": "So r²SCAN and HSE06 were run again from r²SCAN's own ground state, which stops sooner, with less of that transfer, and those are the values here. Where a transfer is real, the first value may be the better one. PBEsol's correction for the images takes the new dipole too. At first r²SCAN gave 235.78 eV.", "doubt": "Its energy was slow to settle, as La₂O₃'s is without a hole too, and so is a little less sure.", "binding_energy_eV": {"r²SCAN": 235.96, "HSE06": null, "PBEsol": 235.44}, "why_null": {"HSE06": "Its electrons went on drifting, and so no longer fit the correction for the hole's images, which is r²SCAN's."}, "shifts": [{"from": "free MoO2Cl2's Mo bonded to 2 O and 2 Cl", "eV": {"r²SCAN": -3.65, "PBEsol": -3.71}, "initial-state_part_in_r²SCAN_eV": -2.03, "final-state_part_in_r²SCAN_eV": -1.62}], "in_r²SCAN": {"bader_charge_without_and_with_the_hole_e": [2.6, 2.27], "species'_gain_of_bader_electrons_with_the_hole": 0.47, "correction_for_the_hole's_images_already_included_eV": 3.18}}, {"line": "Cl 2p3/2", "atom": "Cl2", "which_is": "Cl in MoO2Cl2, bonded to Mo, and to La of the surface", "atoms_like_it_with_itself": 1, "bond_lengths_ang": {"Mo": [2.68], "surface La": [3.11]}, "hydrogen_bonds": ["accepted from O, 2.36 Å from the H", "accepted from O, 2.18 Å from the H"], "height_over_the_clean_face's_outermost_heavy_atom_ang": 1.3, "doubt": "Its energy was slow to settle, as La₂O₃'s is without a hole too, and so is a little less sure.", "binding_energy_eV": {"r²SCAN": 201.88, "HSE06": 201.91, "PBEsol": 201.9}, "shifts": [{"from": "free MoO2Cl2's Cl bonded to Mo", "eV": {"r²SCAN": -4.67, "HSE06": -4.68, "PBEsol": -4.66}, "initial-state_part_in_r²SCAN_eV": -3.54, "final-state_part_in_r²SCAN_eV": -1.13}], "in_r²SCAN": {"bader_charge_without_and_with_the_hole_e": [-0.72, 0.01], "species'_gain_of_bader_electrons_with_the_hole": 0.19, "correction_for_the_hole's_images_already_included_eV": 3.21}}, {"line": "O 1s", "atom": "O3", "which_is": "O in MoO2Cl2, bonded to Mo, and to La of the surface", "atoms_like_it_with_itself": 1, "bond_lengths_ang": {"Mo": [1.73], "surface La": [2.7]}, "height_over_the_clean_face's_outermost_heavy_atom_ang": 0.5, "doubt": "Its energy was slow to settle, as La₂O₃'s is without a hole too, and so is a little less sure.", "binding_energy_eV": {"r²SCAN": 534.17, "HSE06": 534.23, "PBEsol": 534.26}, "shifts": [{"from": "the substrate's own line", "eV": {"r²SCAN": 2.09, "HSE06": 2.23, "PBEsol": 1.92}, "initial-state_part_in_r²SCAN_eV": 2.05, "final-state_part_in_r²SCAN_eV": 0.04}, {"from": "free MoO2Cl2's O bonded to Mo", "eV": {"r²SCAN": -4.22, "HSE06": -4.21, "PBEsol": -4.2}, "initial-state_part_in_r²SCAN_eV": -2.7, "final-state_part_in_r²SCAN_eV": -1.52}], "in_r²SCAN": {"bader_charge_without_and_with_the_hole_e": [-0.94, -0.63], "species'_gain_of_bader_electrons_with_the_hole": 0.31, "correction_for_the_hole's_images_already_included_eV": 3.17}}, {"line": "Cl 2p3/2", "atom": "Cl4", "which_is": "Cl in MoO2Cl2, bonded to Mo", "atoms_like_it_with_itself": 1, "bond_lengths_ang": {"Mo": [2.37]}, "hydrogen_bonds": ["accepted from O, 2.40 Å from the H"], "height_over_the_clean_face's_outermost_heavy_atom_ang": 2.8, "doubt": "Its energy was slow to settle, as La₂O₃'s is without a hole too, and so is a little less sure.", "binding_energy_eV": {"r²SCAN": 202.11, "HSE06": 202.18, "PBEsol": 202.15}, "shifts": [{"from": "free MoO2Cl2's Cl bonded to Mo", "eV": {"r²SCAN": -4.43, "HSE06": -4.41, "PBEsol": -4.42}, "initial-state_part_in_r²SCAN_eV": -3.28, "final-state_part_in_r²SCAN_eV": -1.15}], "in_r²SCAN": {"bader_charge_without_and_with_the_hole_e": [-0.59, 0.08], "species'_gain_of_bader_electrons_with_the_hole": 0.26, "correction_for_the_hole's_images_already_included_eV": 3.4}}, {"line": "O 1s", "atom": "O5", "which_is": "O in MoO2Cl2, bonded to Mo", "atoms_like_it_with_itself": 1, "bond_lengths_ang": {"Mo": [1.71]}, "height_over_the_clean_face's_outermost_heavy_atom_ang": 1.6, "doubt": "Its energy was slow to settle, as La₂O₃'s is without a hole too, and so is a little less sure.", "binding_energy_eV": {"r²SCAN": 534.27, "HSE06": 534.36, "PBEsol": 534.35}, "shifts": [{"from": "the substrate's own line", "eV": {"r²SCAN": 2.19, "HSE06": 2.36, "PBEsol": 2.01}, "initial-state_part_in_r²SCAN_eV": 2.14, "final-state_part_in_r²SCAN_eV": 0.05}, {"from": "free MoO2Cl2's O bonded to Mo", "eV": {"r²SCAN": -4.12, "HSE06": -4.08, "PBEsol": -4.12}, "initial-state_part_in_r²SCAN_eV": -2.6, "final-state_part_in_r²SCAN_eV": -1.52}], "in_r²SCAN": {"bader_charge_without_and_with_the_hole_e": [-0.87, -0.57], "species'_gain_of_bader_electrons_with_the_hole": 0.34, "correction_for_the_hole's_images_already_included_eV": 3.18}}, {"line": "O 1s", "atom": "O6", "which_is": "surface O bonded to 3 La, and to Mo of the species", "atoms_like_it_with_itself": 1, "bond_lengths_ang": {"La": [2.48, 2.51, 2.71], "species Mo": [1.86]}, "height_over_the_clean_face's_outermost_heavy_atom_ang": -0.8, "doubt": "Its energy was slow to settle, as La₂O₃'s is without a hole too, and so is a little less sure.", "binding_energy_eV": {"r²SCAN": 533.86, "HSE06": 533.89, "PBEsol": 534.0}, "shifts": [{"from": "the substrate's own line", "eV": {"r²SCAN": 1.78, "HSE06": 1.88, "PBEsol": 1.66}, "initial-state_part_in_r²SCAN_eV": 1.63, "final-state_part_in_r²SCAN_eV": 0.15}], "in_r²SCAN": {"bader_charge_without_and_with_the_hole_e": [-1.17, -0.76], "correction_for_the_hole's_images_already_included_eV": 3.09}}, {"line": "O 1s", "atom": "O7", "which_is": "surface O bonded to 2 H and 2 La", "atoms_like_it_with_itself": 1, "bond_lengths_ang": {"H": [0.98, 1.02], "La": [2.56, 2.82]}, "hydrogen_bonds": ["donated to O, 1.54 Å from the H", "donated to Cl, 2.18 Å from the H"], "height_over_the_clean_face's_outermost_heavy_atom_ang": 0.2, "doubt": "Its energy was slow to settle, as La₂O₃'s is without a hole too, and so is a little less sure.", "binding_energy_eV": {"r²SCAN": 536.12, "HSE06": 536.11, "PBEsol": 535.99}, "shifts": [{"from": "the substrate's own line", "eV": {"r²SCAN": 4.04, "HSE06": 4.1, "PBEsol": 3.65}, "initial-state_part_in_r²SCAN_eV": 2.2, "final-state_part_in_r²SCAN_eV": 1.84}], "in_r²SCAN": {"bader_charge_without_and_with_the_hole_e": [-1.38, -0.86], "correction_for_the_hole's_images_already_included_eV": 3.06}}, {"line": "O 1s", "atom": "O8", "which_is": "surface O bonded to H and 3 La, and to Mo of the species", "atoms_like_it_with_itself": 1, "bond_lengths_ang": {"H": [0.97], "La": [2.53, 2.65, 3.05], "species Mo": [2.43]}, "hydrogen_bonds": ["donated to Cl, 2.40 Å from the H"], "height_over_the_clean_face's_outermost_heavy_atom_ang": -0.1, "doubt": "Its energy was slow to settle, as La₂O₃'s is without a hole too, and so is a little less sure.", "binding_energy_eV": {"r²SCAN": 534.54, "HSE06": 534.54, "PBEsol": 534.54}, "shifts": [{"from": "the substrate's own line", "eV": {"r²SCAN": 2.46, "HSE06": 2.53, "PBEsol": 2.2}, "initial-state_part_in_r²SCAN_eV": 1.3, "final-state_part_in_r²SCAN_eV": 1.16}], "in_r²SCAN": {"bader_charge_without_and_with_the_hole_e": [-1.36, -0.86], "correction_for_the_hole's_images_already_included_eV": 3.09}}], "agreement_of_the_functionals": {"shifts_whose_sign_they_agree_on": 10, "shifts_whose_sign_they_disagree_on": 0, "their_mean_span": "0.18 eV, or 5% of the shifts' mean size"}, "clean_face's_top_atoms'_binding_energies_in_r²SCAN_eV": ["O bonded to H and 2 La, 0.0 Å deep: 534.17", "O bonded to H and 3 La, 0.3 Å deep: 534.66", "O bonded to 4 La, 2.4 Å deep: 532.16", "O bonded to 6 La, 3.3 Å deep: 531.82", "O bonded to 5 La, 3.2 Å deep: 531.90"], "structure": {"about": "In Å, with z along the outward normal. The atoms with lines are numbered, and the rest of the species and the slab's nearest atoms follow.", "cell_ang": [[11.786, 0.0, 0.0], [-5.893, 10.207, 0.0], [0.0, 0.0, 25.0]], "atoms": ["Mo1 0.00 0.00 0.00", "Cl2 1.90 -1.85 0.43", "O3 -0.83 1.46 -0.42", "Cl4 1.03 0.94 1.92", "O5 -1.20 -1.02 0.65", "O6 0.12 -0.64 -1.74", "O7 -0.34 -3.61 -0.74", "O8 2.03 0.95 -0.95", "H 2.33 1.24 -0.08", "H 0.17 -3.06 -0.11", "H -1.34 -3.59 -0.52", "H 0.20 3.42 -0.44", "H -3.04 -0.62 -0.73", "H 2.42 -3.75 -0.86", "La 2.23 -1.57 -2.64", "O -2.83 -3.43 -0.88", "La -1.63 -2.13 -2.77", "La 0.49 1.84 -2.75", "La 0.44 -5.22 -2.56", "La 4.18 1.70 -2.29", "H 4.23 4.22 -0.26", "O 0.37 3.84 -1.29", "H -3.26 -2.94 -0.17", "O 2.48 -3.85 -1.82", "O 4.21 3.91 -1.17", "O 1.77 0.33 -4.14", "O -1.61 -4.44 -3.41", "O -1.62 -0.15 -4.24", "O 0.58 -2.68 -4.02", "H -1.69 0.75 -3.82", "O -3.24 -0.60 -1.68", "O -1.72 2.28 -3.31"]}, "run_times": ["the ground state of a slab in VASP, in PBEsol and then r²SCAN and then HSE06, with its answer to a field (113 atoms): 5,211 s on 16 vCPUs (Intel Xeon).", "a core hole of a slab in VASP, in PBEsol and then r²SCAN and then HSE06, 8 runs (113 atoms): 2,521 to 5,022 s each on 16 vCPUs (AMD EPYC, Intel Xeon).", "a core hole of a slab in VASP, in r²SCAN and then HSE06 (113 atoms): 4,091 s on 16 vCPUs (AMD EPYC)."]}